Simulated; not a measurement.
{"formula": "Au8Zn3Al2", "space_group": "Cmmm", "property": "Bader charges", "method": {"name": "r²SCAN, with Bader's analysis of the density", "program": "our DFT code", "known_error": "In our tests on over 100 crystals, our DFT code's and VASP's mean charges of an element differed by 0.01 e in the median, and by about 0.3 e at most, in perchlorates, where our DFT code's match a calculation with all the electrons."}, "notes": ["Sites are numbered by element in the order of the structure's list, and are given only where an element's atoms differ by 0.05 e or more.", "A Bader charge is not an oxidation state: in a salt it's usually smaller, and in an alloy it also counts how the atoms share the space.", "Our own script averages the atoms' charges, and gives any maximum of the density on a bond between two like atoms of a non-metal or metalloid to those atoms.", "Electrons between the atoms, as in an electride, count as an atom's unless the density has a maximum there.", "The values leave out spin–orbit coupling."], "structure": {"cell": {"a": 7.365, "b": 13.282, "c": 4.573}, "sites": [["Au", "4i", 0, 0.1772, 0], ["Au", "4i", 0, 0.3877, 0], ["Au", "8q", 0.2026, 0.1118, 0.5], ["Zn", "2c", 0.5, 0, 0.5], ["Zn", "4g", 0.187, 0, 0], ["Al", "4j", 0, 0.2793, 0.5]], "relaxed_in": "r²SCAN", "starting_structure": "a calculated one from the Alexandria database"}, "values": {"mean_charges_e": {"Au": -0.73, "Zn": 0.62, "Al": 1.97}, "charges_of_unlike_sites_e": {"Au1": -0.66, "Au2": -0.73, "Au3": -0.76}, "mean_basin_volumes_Å3": {"Au": 22.1, "Zn": 11.4, "Al": 6.4}}, "ground_state": {"method": "r²SCAN", "program": "our DFT code", "energy_above_hull_meV_per_atom": 34, "magnetic_order": "none"}, "run_times": {"this_property": ["Our DFT code, r²SCAN single point with Bader charges (13 atoms, 420 k-points): 27 s on 16 vCPUs (Intel Xeon)."]}}